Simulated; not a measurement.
{"formula": "GeAs4S8", "space_group": "F-43m", "property": "surface energy and band edges", "of": {"face": "(2 1 0)", "termination": "S (out of AsS3), with AsS at 0.09 Å, AsS2 (out of AsS3) at 1.17 Å and Ge at 1.72 Å beneath it as cut"}, "method": {"name": "r²SCAN on a slab", "program": "dft"}, "notes": ["The cut isn't flat, but goes round some atoms.", "The cut breaks only long contacts, 9.6 As–S (2.80 Å) per nm², for the two new faces together.", "The slab is bare and stoichiometric. A learned potential (PET-OMat) chose its cut and starting positions, from which r²SCAN relaxed it, with its middle held."], "caution": "Some of these results are doubtful; see the notes after them.", "structure": {"cell": {"a": 10.576}, "sites": [["Ge", "4a", 0, 0, 0], ["As", "16e", 0.3857, 0.3857, 0.3857], ["S", "16e", 0.1213, 0.1213, 0.1213], ["S", "16e", 0.615, 0.615, 0.615]], "relaxed_in": "r²SCAN", "starting_structure": "a calculated one from the Open Quantum Materials Database", "slab": {"atoms": 65, "thickness_A": 11.8, "surface_cell": {"a": 10.58, "b": 12.95, "gamma": 114.1}}}, "values": {"surface_energy_J_per_m2": null, "ionisation_energy_eV": null, "electron_affinity_eV": null}, "ground_state": {"method": "r²SCAN", "program": "dft", "energy_above_hull_meV_per_atom": 93, "magnetic_order": "none"}, "notes_on_the_results": {"notes": ["More than 3.5 Å below the face, neighbouring atoms move 0.6 Å against each other as the slab relaxes, so it may no longer be a piece of this crystal. So its figures are unreliable, and none is given as a value.", "The remaining notes are on the crystal's structure and ground state.", "In our tests on crystals of molecules, so narrow a gap in r²SCAN was typically 25 to 40% narrower than HSE06's, which may itself be too narrow."], "on_the_method": {"known_error": "None applies, since it gives no value."}}, "run_times": {"this_property": ["The learned potential PET-OMat, first guess at the structure, which DFT may not use (13 atoms): 9 s on 4 vCPUs (AMD EPYC).", "The learned potential PET-OMat, screening and relaxations of candidate slabs, 3 runs (at most 128 atoms): from 65 s (1 face) to 3.5 min (8 faces) on 16 vCPUs, summing to 5.8 min.", "r²SCAN relaxation in a fixed cell, 5 runs (cell with vacuum): from 11 s (26 atoms, 9 k-points, 7 steps) to 71 s (65 atoms, 6 k-points, 11 steps) on 16 vCPUs, summing to 2.3 min.", "r²SCAN single point, 2 runs (65 atoms, cell with vacuum): 24 s (4 k-points) and 29 s (6 k-points) on 16 vCPUs (Intel Xeon).", "r²SCAN single point, 7 runs: from 8 s (13 atoms, 45 k-points) to 27 s (39 atoms, 6 k-points, cell with vacuum) on 4 vCPUs (AMD EPYC), summing to 92 s.", "r²SCAN single point with band energies, 2 runs (cell with vacuum): 24 s (39 atoms, 9 k-points, bands at 10 k-points) and 76 s (65 atoms, 6 k-points, bands at 14 k-points) on 16 vCPUs (Intel Xeon).", "r²SCAN single point with band energies, 2 runs (13 atoms, bands at 1 k-point): 4 s (3×3×3 k-mesh) and 5 s (4×4×4 k-mesh) on 4 vCPUs (AMD EPYC).", "HSE06 single point (13 atoms, 4×4×4 k-mesh): 15 s on 16 vCPUs (AMD EPYC).", "HSE06 single point (26 atoms, 4 k-points, cell with vacuum): 24 s on 16 vCPUs (Intel Xeon).", "Together these used 3.2 vCPU-hours.", "These runs were for 3 cuts of its faces together."]}}